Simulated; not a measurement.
{"formula": "Ag4Sn2Se5", "space_group": "R-3m", "property": "Bader charges", "method": {"name": "r²SCAN+rVV10, with Bader's analysis of the density", "program": "our DFT code", "known_error": "In our tests on over 100 crystals, our DFT code's and VASP's mean charges of an element differed by 0.01 e in the median, and by about 0.3 e at most, in perchlorates, where our DFT code's match a calculation with all the electrons."}, "notes": ["Sites are numbered by element in the order of the structure's list, and are given only where an element's atoms differ by 0.05 e or more.", "A Bader charge is not an oxidation state: in a salt it's usually smaller, and in an alloy it also counts how the atoms share the space.", "Our own script averages the atoms' charges, and gives any maximum of the density on a bond between two like atoms of a non-metal or metalloid to those atoms.", "Electrons between the atoms, as in an electride, count as an atom's unless the density has a maximum there.", "The values leave out spin–orbit coupling."], "structure": {"cell": {"a": 4.161, "c": 54.595}, "sites": [["Ag", "6c", 0, 0, 0.086], ["Ag", "6c", 0, 0, 0.1845], ["Sn", "6c", 0, 0, 0.3657], ["Se", "3a", 0, 0, 0], ["Se", "6c", 0, 0, 0.1324], ["Se", "6c", 0, 0, 0.2705]], "relaxed_in": "r²SCAN+rVV10", "starting_structure": "a calculated one from the Alexandria database"}, "values": {"mean_charges_e": {"Ag": 0.33, "Sn": 0.97, "Se": -0.66}, "charges_of_unlike_sites_e": {"Se1": -0.89, "Se2": -0.46, "Se3": -0.74}, "mean_basin_volumes_Å3": {"Ag": 22.1, "Sn": 22.2, "Se": 28.0}}, "ground_state": {"method": "r²SCAN+rVV10", "program": "our DFT code", "energy_above_hull_meV_per_atom": 137, "magnetic_order": "none"}, "run_times": {"this_property": ["Our DFT code, r²SCAN+rVV10 single point with Bader charges (11 atoms, 361 k-points): 13 s on 16 vCPUs (AMD EPYC)."]}}